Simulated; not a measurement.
{"formula": "Ca9CdO10", "space_group": "C2/m", "property": "point defect", "of": {"defect": "Ca on Cd's site"}, "method": {"name": "DD-RSH-CAM supercell at one k-point, with the atoms held where r²SCAN left them after a search in PBEsol, and corrected for its size", "program": "VASP 6.6.1, with our DFT code for the band gap and the permittivities, and pydefect 0.10.1 for the correction"}, "notes": ["An electron that might trap itself beside it wasn't sought. This Ca has its usual valence at a charge of 0, so at −2 the last electrons may be trapped on the host's atoms beside it. Only the nearest neighbours are listed, so longer bonds may be left out.", "In our tests on nine oxides of Zn, Cd or main-group metals, DD-RSH-CAM's gap was always wider than the measured one, by 0.7 eV on average. So this gap may be too wide, and levels may lie nearer one edge or both than is given.", "The remaining notes are on the crystal's structure and ground state.", "The gap in r²SCAN is typically 20 to 30% too narrow, by our tests."], "caution": "Some of these results are doubtful; see the notes after them.", "structure": {"cell": {"a": 5.859, "b": 16.909, "c": 5.859, "beta": 109.48}, "sites": [["Ca", "2a", 0, 0, 0], ["Ca", "4g", 0, 0.2006, 0], ["Ca", "4g", 0, 0.4008, 0], ["Ca", "4h", 0, 0.0994, 0.5], ["Ca", "4h", 0, 0.301, 0.5], ["Cd", "2d", 0, 0.5, 0.5], ["O", "4i", 0.2477, 0, 0.7522], ["O", "8j", 0.2481, 0.1006, 0.248], ["O", "8j", 0.2501, 0.1998, 0.75]], "relaxed_in": "r²SCAN", "starting_structure": "a guess, made by putting other elements into another crystal's structure, and relaxing or resizing it with learned potentials"}, "values": {"host_band_gap_eV": 6.5, "stable_charges": null, "transition_levels": [{"charges": "+1/0", "above_valence_band_eV": null, "below_conduction_band_eV": null}, {"charges": "0/-2", "above_valence_band_eV": null, "below_conduction_band_eV": null}]}, "ground_state": {"method": "r²SCAN", "program": "our DFT code", "energy_above_hull_meV_per_atom": 0, "magnetic_order": "none"}, "notes_on_the_results": {"notes": ["Charges from +2 to −2 were calculated, in a supercell of 60 atoms whose images lie 9.6 Å apart. There, at one mean-value k-point, away from Γ, VASP relaxed 18 defect structures with PBEsol, and then, with r²SCAN, the best at each charge that the defect held. A relaxation stops, often at its first step in the second functional, once it is predicted to gain under 4 meV more in the first or 8 meV in the second, and that gain is counted. One that runs out of steps may have up to 50 meV left. The size correction (after Kumagai and Oba) uses a static permittivity of 14.3.", "VASP then ran DD-RSH-CAM on five of the defect's structures and on the perfect cell, with the atoms held. Those are the states that were stable in r²SCAN or might become so, and the hybrid hasn't tested any other charge. The valence-band top is the perfect cell's highest level, moved by r²SCAN's step from its k-point to the true top, and the gap of 6.5 eV is DD-RSH-CAM's by our DFT code. DD-RSH-CAM's share of exact exchange falls from 100% at short range to 27% at long range, which is the inverse of the crystal's electronic permittivity, and is half way between at 0.3 Å.", "The study in r²SCAN has these doubts. At a charge of −2, but for the move of the conduction-band bottom to HSE06's, electrons are bound hardly more deeply than in the perfect crystal, if at all, and may lie on the host. So that charge isn't counted. A hole traps itself beside it by 0.23 eV, and in the perfect crystal by 0.51 eV, so the defect hardly binds it, and the energy and levels at a charge of +1 aren't counted. Whether a charge more negative than 0 is stable isn't known, since that turns on an energy that this method can't give. The hybrid ran only on its structures, so a level beside a charge of +1 and −2 isn't settled here either.", "As the Fermi level rises through the gap, the defect's charge seems to go from +1 to 0, then −2. (+1/0) isn't settled, and came out 0.94 eV above the valence-band top and 5.56 eV below the conduction-band bottom. (0/−2) isn't settled, and came out 6.05 eV above the valence-band top and 0.45 eV below the conduction-band bottom. It takes more than one electron at once (negative U), and there the charge −1 lies 0.16 eV higher.", "Counting from the valence-band top, the study from r²SCAN's energies, in HSE06's gap of 5.1 eV, has (+1/0) at 0.23 eV; (0/−2) at 4.98 eV. That puts (+1/0) 4.86 eV and (0/−2) 0.11 eV below HSE06's conduction-band bottom. That study's energy at a charge of +1 isn't plain r²SCAN's, whose self-interaction tends to spread a carrier. The trapped hole's energy is taken from its orbital, as calculated in the same structure without that carrier. Not all of that study's levels are settled.", "At a charge of 0, it has 6 O at 2.40 Å, where Cd had 6 O at 2.41 Å. At a charge of +1, with one unpaired electron and 88% of the atoms' spin on one O, it has 6 O at 2.30 to 2.51 Å, where Cd had 6 O at 2.41 Å. At a charge of −2, it has 6 O at 2.38 to 2.41 Å, where Cd had 6 O at 2.41 Å.", "At a charge of +2, DD-RSH-CAM leaves a force of 0.9 eV/Å, net of any in the perfect cell, on an atom of a localised state that misses being stable by 0.01 eV, so that state might gain up to some tenths of an eV by relaxing."], "on_the_method": {"known_error": "This sort of defect wasn't checked systematically, but donors' levels deeper than 0.1 eV were 0.4 eV from measured ones on average, and anion vacancies' 0.2 eV."}}, "run_times": {"this_property": ["Our DFT code, r²SCAN DFPT permittivity and Born charges with their ground state (20 atoms, 40 k-points, further k-points of its own for the field's response): 59 s on 16 vCPUs (Intel Xeon).", "Our DFT code, RPA@r²SCAN dielectric matrix at one q-point with its ground state (20 atoms, 3 k-points, 1,141 empty bands, 150 eV screening cutoff): 20 s on 16 vCPUs (AMD EPYC).", "Our DFT code, DD-RSH-CAM single point (20 atoms, 24 k-points): 95 s on 16 vCPUs (Intel Xeon).", "Our DFT code, DD-RSH-CAM's screened stand-in single point with band energies (20 atoms, 24 k-points, bands at 4 k-points): 2.8 min on 16 vCPUs (Intel Xeon).", "Our DFT code, r²SCAN single point (20 atoms, 40 k-points): 22 s on 4 vCPUs (Intel Xeon).", "Our DFT code, HSE06 single point with band energies (20 atoms, 24 k-points, bands at 4 k-points): 3.2 min on 16 vCPUs (Intel Xeon).", "Our DFT code, r²SCAN single point with band energies (20 atoms, 75 k-points, bands at 4 k-points): 43 s on 4 vCPUs (Intel Xeon).", "Our DFT code, r²SCAN DFPT Γ-point phonons, permittivity and Born charges with their ground state (20 atoms, 40 k-points, further k-points of its own for the field's response): 29 s on 16 vCPUs (AMD EPYC).", "pydefect, finite-size charge corrections, 23 runs: 2 to 5 s each on 4 vCPUs (AMD EPYC), summing to 73 s.", "Its runs, timed or not, include those on the perfect crystal, and the semilocal search for the defect's structures."]}}